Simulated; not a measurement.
{"formula": "Ge3F8", "space_group": "P2_1/c", "property": "doping limits", "method": {"name": "r²SCAN+rVV10 supercells of the charged native defects, at one k-point, corrected for their size, and set against HSE06's band edges", "program": "VASP 6.6.1, with our DFT code for the band edges and the permittivity, and pydefect 0.10.1 for the correction", "known_error": "Where two crystals' limits differed by 0.75 eV or more, the one with the lower value had reached the higher measured carrier density in 26 of 26 p-type pairs, mostly against three oxides, and 36 of 47 n-type ones, and in wide gaps the limits can be too hopeful by 0.7 eV or more."}, "notes": ["A limit is the Fermi level at which the first of these native defects costs nothing, and says nothing of whether a dopant dissolves or is shallow. The growth may be as rich in F as the element is at 0 K, and isn't limited by the hot gas.", "The remaining notes are on the crystal's structure and ground state.", "The gap of a halide in r²SCAN+rVV10 is typically 25 to 35% too narrow, by our tests."], "caution": "Some of these results are doubtful; see the notes after them.", "structure": {"cell": {"a": 4.86, "b": 5.038, "c": 12.606, "beta": 111.89}, "sites": [["Ge", "2a", 0, 0, 0], ["Ge", "4e", 0.3748, 0.0926, 0.3317], ["F", "4e", 0.0159, 0.5602, 0.3623], ["F", "4e", 0.219, 0.6952, 0.0584], ["F", "4e", 0.3317, 0.1867, 0.0375], ["F", "4e", 0.4127, 0.0799, 0.752]], "relaxed_in": "r²SCAN+rVV10", "starting_structure": "a calculated one from the Materials Project"}, "values": {"host_band_gap_eV": 5.88, "p_type_limit_above_valence_band_eV": 1.56, "n_type_limit_below_conduction_band_eV": null, "growth_for_these_limits": "the best for each doping"}, "ground_state": {"method": "r²SCAN+rVV10", "program": "our DFT code", "energy_above_hull_meV_per_atom": 0, "magnetic_order": "none"}, "notes_on_the_results": {"notes": ["The limits are from vacancies of Ge and F; the vacancy of a whole GeF₆ group; interstitial Ge and F; the antisites Ge on F and F on Ge. Of the sites of F, only three were calculated. Net charges are in brackets, with any spin. The elements' usual charges are no guide here, so each is taken with its electrons paired at growing charges of both signs, up to one that is too great for it, and beyond 4 only as far as its ions' full charges lead. Unpaired electrons are tried where one of those states has a level for them. A listed state needn't be the defect's stable one anywhere in the gap, and at a high charge may include carriers that the host traps beside it. A defect that rebuilds its bonds in a way that wasn't calculated may cost less, which would make a limit too hopeful. No group was calculated as an interstitial. The supercell has 88 atoms, and its images lie 10.1 Å apart. There, at one mean-value k-point, away from Γ, VASP relaxed 158 defect structures with PBEsol, and then, with r²SCAN+rVV10, each defect's best at each charge that it held. A relaxation stops, often at its first step in the second functional, once it is predicted to gain under 4 meV more in the first or 8 meV in the second, and that gain is counted. One that runs out of steps may have up to 50 meV left. The size correction (after Kumagai and Oba) uses a static permittivity of 6 to 34 by axis.", "Aligned by the mean electrostatic potential, HSE06's valence-band top lies 0.44 eV below r²SCAN+rVV10's, and its conduction-band bottom 0.47 eV above r²SCAN+rVV10's, whose gap is 4.96 eV with the supercell's settings. The chemical potentials are bounded by the crystal's competing phases, calculated in our DFT code with r²SCAN+rVV10 at 0 K. Any lower form of its own formula is ignored.", "p-type limit: 1.56 eV, counted from the valence-band top into the gap. With the Fermi level there, interstitial Ge (4+) and the GeF₆ vacancy (2+) cost nothing. This is in the growth that favours p-type doping most, with chemical potentials, counted from the elements at 0 K, of −0.90 eV for Ge and −3.00 eV for F, in equilibrium with solid GeF₄ from our own calculations. The limit depends on how stable solid GeF₄ really is, for which only a predicted structure was used.", "In that growth, with the Fermi level at the valence-band top, the formation energies, in the order in which the donors would pin it, are −6.24 eV for interstitial Ge (4+), −3.11 eV for the GeF₆ vacancy (2+), −4.40 eV for interstitial F (3+), −1.46 eV for interstitial F (+), −1.45 eV for the F vacancy (+), −2.78 eV for interstitial Ge (2+), −4.04 eV for Ge on F (3+), −4.03 eV for interstitial Ge (3+, spin 1/2), −6.64 eV for Ge on F (5+), −4.55 eV for Ge on F (4+, spin 1/2), −6.64 eV for Ge on F (6+, spin 1/2), −1.95 eV for interstitial F (2+, spin 1/2), −1.00 eV for Ge on F (2+, spin 1/2), −0.87 eV for the Ge vacancy (2+), 0.59 eV for Ge on F (+), 0.87 eV for F on Ge (+), 0.94 eV for interstitial Ge (+, spin 1/2) and 1.16 eV for the Ge vacancy (+, spin 1/2). For the Ge vacancy (4+) and F on Ge (3+) there is only a rough estimate from PBEsol, by which each would pin the Fermi level later. Interstitial Ge (4+) has 5 F at 1.84 to 1.94 Å, and one Ge atom has moved 1.3 Å away from it.", "n-type limit: not settled, since the whole cell rearranged around the GeF₆ vacancy (2−), the GeF₆ vacancy (4−) and one form of F on Ge (5−), which might pin first. The structures that did settle put it at 2.33 eV or more, counted from the conduction-band bottom into the gap. With the Fermi level at that value, the Ge vacancy (4−) costs nothing. This is with chemical potentials, counted from the elements at 0 K, of 0.00 eV for Ge and −3.33 eV for F, in equilibrium with elemental Ge.", "In that growth, with the Fermi level at the conduction-band bottom, the formation energies, in the order in which the acceptors would pin it, are −9.33 eV for the Ge vacancy (4−), −4.53 eV for the Ge vacancy (2−), −6.73 eV for the F vacancy (3−), −6.57 eV for F on Ge (3−), −10.86 eV for F on Ge (5−), −6.47 eV for interstitial F (3−), −2.08 eV for the F vacancy (−), −1.82 eV for interstitial F (−), −7.23 eV for F on Ge (4−, spin 1/2), −5.08 eV for the Ge vacancy (3−, spin 1/2), −3.22 eV for interstitial F (2−, spin 1/2), −6.43 eV for interstitial Ge (4−), −6.36 eV for Ge on F (4−, spin 1/2), −2.77 eV for interstitial Ge (2−), −3.96 eV for Ge on F (3−), −2.59 eV for F on Ge (2−, spin 1/2), −3.40 eV for interstitial Ge (3−, spin 1/2), −2.13 eV for Ge on F (2−, spin 1/2), −0.20 eV for the Ge vacancy (−, spin 1/2), 0.61 eV for Ge on F (−), 0.66 eV for interstitial Ge (−, spin 1/2) and 0.84 eV for F on Ge (−). For a lower form of Ge on F (−) there is only a rough estimate from PBEsol, by which it would pin the Fermi level later. Around the Ge vacancy (4−), its 6 nearest F (at first 1.77 to 1.86 Å away) move by up to 0.5 Å outwards, and 6 atoms have between them formed 4 F–Ge bonds of 1.94 to 2.18 Å.", "HSE06 often falls short in a gap this wide. DD-RSH-CAM, a hybrid whose exact exchange follows the crystal's screening in r²SCAN, puts the band edges 8.0 eV apart, by our DFT code and without spin–orbit coupling. With its edges in place of HSE06's, the same defects would give a p-type limit of 2.83 eV. In our tests on four oxides and nitrides, published n-type limits lay within about 0.2 eV of DD-RSH-CAM's, and three p-type ones between the two hybrids'.", "The F vacancy (3+), the F vacancy (2+), the GeF₆ vacancy (4+) and the GeF₆ vacancy (3+) are left out, since each doesn't hold that charge here, and takes electrons from the valence band or from distant atoms. The F vacancy (2−) is left out, since it doesn't hold that charge here, and gives electrons to the conduction band or to distant atoms. Whether a defect holds a charge was tested only in PBEsol or r²SCAN, so a state that is left out might be held with the Fermi level between r²SCAN's band edge and HSE06's. One of the runs for each of F on Ge (+), F on Ge (3+) and F on Ge (−) gave no usable energy, so a cheaper form may have been missed."]}, "run_times": {"this_property": ["Our DFT code, r²SCAN single point (22 atoms, 32 k-points): 11 s on 4 vCPUs (AMD EPYC).", "Our DFT code, r²SCAN single point (22 atoms, 128 k-points): 10 s on 16 vCPUs (AMD EPYC).", "Our DFT code, r²SCAN single point with band energies, 3 runs (22 atoms, 32 k-points): from 8 s (bands at 27 k-points) to 13 s (bands at 91 k-points) on 16 vCPUs (AMD EPYC), summing to 31 s.", "Our DFT code, HSE06 single point with band energies (22 atoms, 18 k-points, bands at 3 k-points): 80 s on 16 vCPUs (AMD EPYC).", "Our DFT code, r²SCAN single point with band energies (22 atoms, 64 k-points, bands at 4 k-points): 3 s on one H100 GPU.", "Our DFT code, r²SCAN DFPT Γ-point phonons, permittivity and Born charges with their ground state (22 atoms, 32 k-points, further k-points of its own for the field's response): 2.0 min on 16 vCPUs (Intel Xeon).", "pydefect, finite-size charge corrections, 194 runs: 2 to 4 s each on 4 vCPUs, summing to 7.4 min.", "Our DFT code, r²SCAN DFPT permittivity and Born charges with their ground state (22 atoms, 32 k-points, further k-points of its own for the field's response): 14 s on 16 vCPUs (AMD EPYC).", "Our DFT code, RPA@r²SCAN dielectric matrix at one q-point with its ground state (22 atoms, 4 k-points, 1,195 empty bands, 150 eV screening cutoff): 45 s on 16 vCPUs (AMD EPYC).", "Our DFT code, DD-RSH-CAM single point (22 atoms, 18 k-points): 54 s on 16 vCPUs (AMD EPYC).", "Our DFT code, DD-RSH-CAM's screened stand-in single point with band energies (22 atoms, 18 k-points, bands at 5 k-points): 2.0 min on 16 vCPUs (AMD EPYC).", "Its runs, timed or not, include those on the perfect crystal, and any on an element, but not those behind its hull of competing phases."]}}